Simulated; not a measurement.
{"formula": "CuFeCrSe4", "space_group": "P4_122", "property": "orbital make-up of the electronic states", "method": {"name": "r²SCAN, with Löwdin's projections of the states", "program": "our DFT code", "known_error": "In our tests on 61 crystals, our DFT code and VASP agreed within 0.05 eV on a centre and 1 point on a share nine times in ten, but another choice of orbitals often changes a share by 10 to 60% of itself, and typically moves a centre by 0.1 eV, or by 0.3 for an early metal's d and 0.7 for a metal's p."}, "notes": ["Our DFT code projects the states on free atoms' orbitals, made orthogonal by Löwdin's method, and our own script averages over energy, so counts and shares are approximate.", "A shell's centre is the mean energy of the middle 80% of its filled states, over all its element's atoms, and its marks are the means around their 10% and 90% points. Its count includes its share of the bonds, so a formally empty shell has one too.", "Energies are from the Fermi level, and states are counted down to −12 eV, or −17 for Cr 3d and Se 4p. A shell may have gaps between its marks, so its centre is a mean and needn't be a level. Weight in a distant band can pull a mark far out, and the centre too.", "Densities of states are of both spins, and are converged to about 5%, except beside narrow peaks and in dips. Those at the Fermi level are averaged over about 0.1 eV, so beside a steep edge they take in its tail.", "The rest of the states lies in shells that aren't named, such as most elements' outer s, or in no orbital, as between the atoms. Most metals' empty p shells aren't projected on, so their neighbours' counts and shares take in part of that weight.", "These states are calculated without spin–orbit coupling, which would split Se 4p.", "The remaining notes are on the crystal's structure and ground state.", "Without a U, r²SCAN can turn an insulating sulfide or selenide with moments into a metal, as r²SCAN did GaV₄S₈ in our tests, though most such metals had no gap in HSE06 either.", "r²SCAN can give a metal moments that are too large, or that the real one lacks, and can choose the wrong order."], "caution": "The crystal's structure or ground state is in some doubt; see the notes after the results.", "values": {"filled_shells": {"Cu 3d": {"electrons_per_atom": 9.7, "centre_eV": -2.58, "lower_mark_eV": -4.1, "upper_mark_eV": -1.4}, "Fe 3d": {"electrons_per_atom": 6.5, "centre_eV": -3.15, "lower_mark_eV": -4.9, "upper_mark_eV": -0.9}, "Cr 3d": {"electrons_per_atom": 4.8, "centre_eV": -2.49, "lower_mark_eV": -5.2, "upper_mark_eV": -1.2}, "Se 4p": {"electrons_per_atom": 4.6, "centre_eV": -3.61, "lower_mark_eV": -5.7, "upper_mark_eV": -1.2}}, "states_at_the_fermi_level_per_eV_per_atom": 0.21, "mean_states_per_eV_per_atom_in_ranges_from_the_fermi_level": {"−1.5 to 0 eV": 0.56, "−0.3 to 0 eV": 0.22, "0 to 0.3 eV": 0.5, "0 to 1.5 eV": 0.47}, "shares_at_the_fermi_level_percent": {"Se 4p": 53, "Fe 3d": 27, "Cu 3d": 9, "Cr 3d": 6, "the rest": 6}, "states_at_the_fermi_level_per_eV_per_atom_of_its_element": {"Cu 3d": 0.13, "Fe 3d": 0.4, "Cr 3d": 0.083, "Se 4p": 0.2}}, "structure": {"cell": {"a": 7.278, "c": 10.279}, "sites": [["Cu", "4c", 0.246, 0.246, 0.375], ["Fe", "4a", 0, 0.2509, 0], ["Cr", "4b", 0.5, 0.2489, 0], ["Se", "8d", 0.016, 0.244, 0.7616], ["Se", "8d", 0.2456, 0.4835, 0.9951]], "relaxed_in": "r²SCAN", "starting_structure": "a calculated one from the Open Quantum Materials Database"}, "ground_state": {"method": "r²SCAN", "program": "our DFT code", "energy_above_hull_meV_per_atom": 41, "magnetic_order": "antiferromagnetic", "kind_of_order_is_decided_in_this_method": false}, "notes_on_the_results": {"notes": ["Within 1.5 eV of the Fermi level the density of states, per eV and atom and averaged over about 0.1 eV, is highest (1.23) at the lower end of that range. Unaveraged, it is under 0.002, as in a gap or a very light band, from about +0.93 to +1.13 eV.", "The remaining notes are on the crystal's structure and ground state.", "The magnetic order is undecided, since the lowest states are too close to rank with confidence.", "In its magnetic order, a distortion shifts atoms by up to 0.02 Å, which is averaged out in the structure that is given."]}, "run_times": {"this_property": ["Our DFT code, r²SCAN single point with density of states (56 atoms, 60 k-points, 315-point k-mesh for the density of states, spin-polarised): 43 min on 16 vCPUs (AMD EPYC)."]}}